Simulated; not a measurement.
{"material": "amorphous Ti₆₇Zr₂₀Ta₁₃ oxide", "nominal_atomic_percent": {"O": 67.37, "Ta": 4.24, "Ti": 21.86, "Zr": 6.53}, "how_its_cells_were_made": "The learned potential PET-MAD-S 1.6 cooled 6 melts of about 100 atoms (starting temperature 3000 to 3400 K) at 67 to 74 K/ps, with its pressure corrected to DFT's, to 45% of their starting temperature, and then to 300 K in a few ps. VASP, in r²SCAN+rVV10 without spin, then relaxed each glass's atoms and volume at 0 K. Springs kept the hot anions from pairing. So fast a quench leaves more disorder than a real glass has, and the composition may really crystallise or unmix.", "cell": "Number 1 of 6. One cell's values scatter about the glass's.", "atoms_in_the_cell": {"O": 68, "Ta": 4, "Ti": 22, "Zr": 7}, "structure": {"method": "A learned potential's quench, last relaxed in r²SCAN+rVV10 by our DFT code.", "cubic_cell_side_angstrom": 10.755, "positions_angstrom": {"O": [[7.94, 7.3, 10.73], [6.49, 9.24, 9.89], [9.77, 5.55, 6.59], [6.77, 5.34, 9.55], [4.87, 4.99, 0.93], [6.12, 4.26, 3.41], [1.03, 7.46, 6.54], [0.92, 0.07, 7.15], [3.0, 1.48, 5.57], [0.43, 0.58, 9.58], [6.34, 7.09, 5.37], [0.83, 3.2, 1.53], [0.76, 9.58, 4.87], [6.04, 8.4, 7.7], [2.49, 5.14, 2.53], [4.93, 8.51, 1.45], [8.14, 6.84, 8.02], [5.1, 2.42, 10.45], [0.2, 8.65, 8.7], [7.54, 3.94, 1.18], [10.44, 6.81, 1.44], [3.22, 0.53, 8.59], [10.13, 3.53, 8.86], [9.11, 8.12, 6.08], [3.89, 4.48, 4.88], [9.84, 0.62, 5.03], [4.44, 10.39, 10.75], [7.74, 0.48, 0.16], [1.95, 5.14, 7.2], [3.9, 2.72, 2.41], [10.4, 0.74, 1.3], [5.45, 9.07, 3.97], [2.38, 8.6, 2.9], [0.48, 6.76, 4.01], [7.77, 10.3, 5.29], [2.85, 0.2, 1.9], [2.99, 8.77, 8.08], [9.39, 8.76, 3.27], [3.25, 7.42, 5.38], [2.57, 1.87, 0.09], [4.73, 6.44, 3.35], [4.17, 2.84, 7.48], [8.42, 5.42, 4.54], [4.37, 6.15, 7.15], [1.71, 2.74, 8.28], [9.8, 9.02, 0.34], [8.91, 0.57, 8.71], [7.2, 4.78, 6.82], [8.71, 2.39, 6.83], [7.29, 9.05, 1.96], [8.24, 2.7, 3.86], [1.86, 9.33, 10.6], [9.93, 4.67, 2.92], [4.85, 7.1, 9.78], [1.1, 5.35, 0.17], [1.23, 1.37, 3.5], [0.59, 2.34, 6.07], [7.47, 3.03, 9.34], [10.35, 6.18, 9.02], [5.91, 0.7, 8.23], [3.21, 4.32, 9.69], [2.68, 7.24, 0.79], [7.51, 6.56, 2.5], [5.75, 0.71, 1.92], [1.14, 4.3, 4.74], [4.61, 10.18, 6.51], [6.15, 1.63, 5.57], [2.2, 6.63, 9.16]], "Ta": [[4.24, 4.5, 2.84], [8.78, 7.73, 1.68], [8.07, 1.57, 5.3], [6.73, 7.35, 9.29]], "Ti": [[1.11, 0.79, 5.15], [1.63, 10.14, 8.66], [4.62, 6.16, 5.37], [1.27, 1.48, 1.66], [7.32, 1.22, 9.26], [1.7, 8.02, 4.43], [4.21, 1.34, 1.19], [9.65, 10.75, 10.61], [6.21, 10.04, 0.88], [3.58, 6.04, 10.55], [2.72, 7.01, 7.36], [7.89, 6.21, 6.04], [5.89, 7.78, 2.83], [7.86, 4.35, 3.01], [3.38, 2.46, 9.31], [3.09, 9.17, 1.25], [10.24, 7.4, 7.52], [0.76, 4.95, 1.93], [6.28, 3.95, 10.71], [9.57, 9.47, 4.85], [4.63, 1.33, 6.54], [10.44, 5.27, 4.7]], "Zr": [[4.73, 9.76, 8.71], [8.47, 4.66, 8.37], [6.16, 9.2, 5.79], [1.17, 4.65, 9.02], [10.54, 1.74, 7.89], [2.37, 3.45, 6.16], [0.73, 7.52, 10.49]]}}, "density": {"method": "The volume that VASP's r²SCAN+rVV10 gave after the learned potential's quench.", "known_error": "It was 4% from the measured density (root mean square) in 45 oxide glasses and dense films.", "g_per_cm3": 4.68}, "thermal_conductivity": {"method": "Calculated by the harmonic theory of Allen and Feldman, in r²SCAN+rVV10 without spin, by our plane-wave PAW DFT code. That relaxed the cell's atoms again at its volume, to 0.003 eV/Å, and found its force constants by perturbation theory, at 500 eV and Γ. They were interpolated to 4×4×4 wavevectors, with the long-ranged forces of the Born charges. A mode's diffusivity sums its couplings to the others by the heat flux, and we gave that sum's delta function a Gaussian's standard deviation of 1.2 meV, which is four spacings of the lower half of the modes. The modes have Bose–Einstein statistics, and the structure is frozen at every temperature. Anharmonicity, the long free paths of sound waves, any electrons' heat and a film's interfaces are left out.", "known_error": "It usually reads low, and it failed its check on films. For about 55 bulk oxide glasses at room temperature, it gave a median 0.8 of the measured value, and 0.65 to 1.1 for eight in ten. About a quarter of those were measured as diffusivities, which we multiplied by our own heat capacities. For 19 oxide and nitride films the median was 0.8 too, but that range was 0.5 to 1.6, and it predicted the changes between one laboratory's films no better than assuming none. In–Zn and In–Ga–Zn oxides read 0.45 to 0.75, and no oxide of Hf or Zr could be checked. Other temperatures are nearly unchecked, and the cold values can be much lower still, as Si₃N₄'s was at 100 K.", "cautions": ["Some of these results are doubtful; see the notes after them."], "at_300_k_w_per_m_k": 1.01, "along_x_y_and_z_at_300_k_w_per_m_k": [1.05, 1.02, 0.954], "by_temperature_w_per_m_k": {"100 K": 0.454, "150 K": 0.666, "200 K": 0.821, "250 K": 0.931, "300 K": 1.01, "400 K": 1.11, "500 K": 1.17, "600 K": 1.2}, "notes_on_the_results": {"cautions": ["In this cell, some interpolated modes away from Γ are imaginary, and are left out."]}}, "dielectric_response": {"method": "Perturbation theory in r²SCAN+rVV10 by our DFT code, on a shifted 2×2×2 mesh, with the ions' part from the harmonic modes at Γ. One soft mode can dominate that part in a cell.", "known_error": "These weren't themselves checked against measurements. In 356 oxide cells both constants were a median 2% above those of a method in VASP, whose static constant erred by about 25% against measured oxides. That one was 1.6 to 1.8 times too high for five of nine films with much La or Zr, and only 0.4 to 0.6 of the four highest measured constants, those of Nb₂O₅, SrTa₂O₆, LaLuO₃ and a bismuth borate.", "electronic_dielectric_constant": 5.05, "static_dielectric_constant": 26.5, "mean_born_charges_e": {"O": -2.63, "Ta": 6.86, "Ti": 5.24, "Zr": 5.18}}, "run_times": ["r²SCAN+rVV10 relaxation, perturbation theory with a field and Allen–Feldman sums in our DFT code (101 atoms): 607 s on 16 vCPUs (AMD EPYC)."]}